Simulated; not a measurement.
{"formula": "ZrP2Se6", "space_group": "R3", "property": "second-order optical susceptibility", "method": {"name": "r²SCAN perturbation theory to third order, for the electrons at low frequency with the ions held, on the structure from r²SCAN+rVV10", "program": "The DFT code, with our own scripts for the figures over directions", "known_error": "In our tests on 17 crystals with gaps over 1.5 eV in r²SCAN, a main entry was typically 15% from the one measured with infrared light and at worst 3 times it, in NaNO₂, and small entries were far rougher."}, "notes": ["The response has local fields but no excitons, and keeps r²SCAN's own gap, which is about 1.8 eV on its k-mesh, though a mesh can miss the band edges.", "d is half of χ⁽²⁾, in Voigt's notation with x along a and z along c. Symmetry, and Kleinman's at low frequency, gives the entries that aren't listed, and all change sign in the inverted crystal.", "A powder's d is Kurtz and Perry's root mean square over orientations, which ignores phase matching. The largest d is a size, without its sign.", "The remaining notes are on the crystal's structure and ground state.", "The gap in r²SCAN+rVV10 is typically 20 to 30% too narrow, by our tests."], "values": {"powder_d_pm_per_V": 4.29, "largest_d_with_pump_and_harmonic_polarised_alike_pm_per_V": 6.34, "light_polarised_for_that_d": "at θ = 79° from z and φ = 35° from x", "d_pm_per_V": {"d22": 5.71, "d33": 1.6, "d11": 1.53, "d31": -1.38}, "refractive_indices_for_light_polarised": {"across c": 2.908, "along c": 2.341}, "miller_ratio_pm_per_V": 0.016}, "structure": {"cell": {"a": 6.484, "c": 20.136}, "sites": [["Zr", "3a", 0, 0, 0], ["P", "3a", 0, 0, 0.2771], ["P", "3a", 0, 0, 0.387], ["Se", "9b", 0.0028, 0.3598, 0.752], ["Se", "9b", 0.0066, 0.6397, 0.5794]], "relaxed_in": "r²SCAN+rVV10", "starting_structure": "a calculated one from the Alexandria database"}, "ground_state": {"method": "r²SCAN+rVV10", "program": "dft", "energy_above_hull_meV_per_atom": 0, "magnetic_order": "none"}, "notes_on_the_results": {"notes": ["Miller's ratio is the powder's d over the cube of the mean linear susceptibility. The run bounds its own numerical error at 0.07 pm/V in an entry of d."]}, "run_times": {"this_property": ["r²SCAN DFPT Raman tensors and χ⁽²⁾ with their ground state (9 atoms, 4×4×4 k-mesh, further k-points of its own for the field's response): 2.2 min on 16 vCPUs (AMD EPYC)."]}}